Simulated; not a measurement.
{"series": "Cl, at the vacancy that O208 leaves in a stack of SiO₂ on Si(001) (model 3), and in stacks of the same bonding, by the channel's share of Ge", "what_changes": "the channel's share of Ge", "about": "These values are gathered from the members' own records, and the series may have further members that aren't given here. A pair of members is compared in the methods that have both. The methods disagree on it if two put it in opposite orders, each by more than any stated margin, and it's otherwise too close to tell if one is within that margin. Signs are counted likewise. A percentage is null where the mean size is within the margin. Agreement between methods doesn't show that they're right.", "quantities": [{"quantity": "the binding energy against the free atoms or radicals, in eV, with the Fermi level at mid-gap in the material that each member names", "methods_and_checks": [{"for": ["25%: a vacancy of O, with Si₀.₇₅Ge₀.₂₅"], "about": "Plane-wave PAW DFT, with waves that fade out about a cutoff of 510 eV and end at 561, the one k-point (¼, ¼, ¼) and 0.01 eV of Gaussian smearing. The meta-GGA r²SCAN and the screened hybrid HSE06 each relaxed all the atoms, at a fixed lattice. The learned potential PET-MAD proposed the forms. Each defect is in its lowest held charge, and a group such as OH is whole unless a note says otherwise. A layer's band edges are calculated apart, in the same functional on a k-mesh, and lined up by the potential at its inner atoms. They are the bulk material's, and lack a thin layer's confinement, though a monolayer's are those of the lone sheet. A crystal's have r²SCAN's shift from spin–orbit coupling, which nothing else has, and a glass's lie in the tails of its bands. Against 10 measured activation energies of H₂'s reaction with dangling bonds and of the H's loss, with zero-point terms, HSE06 was 0.35 eV off on average (16% of their size). That missed our marks, but beat predicting no change between like cases. The others' mean misses were: HISS 0.36 eV (17%), r²SCAN 0.39 eV (18%). At the Si and Ge of a channel, its barriers counted from H₂ in the gas were on average 0.33 eV too low (21%), and its energies to free an H atom 0.48 eV too high (18%). Some of the measured barriers count from H₂ dissolved in the oxide, which could move that first error by 0.1 eV (6%) either way. Those are all in Si, SiGe, SiC or SiO₂, and no other material's, passivant's or step's energy was checked. r²SCAN's anharmonic X–H stretches were on average 2.6% from 12 measured ones, some of them on free surfaces. That failed our check, as it did no better between like cases than predicting no change. Against 10 measured levels of dangling bonds at Si and SiC under SiO₂, HSE06 was 0.58 eV off on average (28% of the gap). That failed our check, as it did no better between like cases than predicting no change. On Si its +1/0 levels were on average 0.31 eV too low (28%), and its 0/−1 levels 0.13 eV too high (12%). On SiC those of a C adatom over a second-layer C, which may not be the measured centre, were 2.01 eV too high (62%). Against 46 measured levels of main-group defects in bulk crystals, placed in the middle of such stacks' channels, HSE06 gave a value for 43, and was 0.13 eV off on average (7% of the gap). That missed our marks, but beat predicting no change between like cases. Against 24 measured levels of transition metals placed likewise, HSE06 was 0.18 eV off on average (13% of the gap). That passed our check. Against 9 measured levels in insulators, which are less surely assigned, HSE06 gave a value for 7, and was 0.54 eV off on average (8% of the insulator's calculated gap), mostly too low. That missed our marks, but beat predicting no change between like cases. Against 36 measured valence offsets at insulators, HSE06 was 0.73 eV off on average (36% of their size), mostly too low. That missed our marks, but beat predicting no change between like cases. HSE06's isotropic hyperfine couplings were a median of 22% from 9 measured ones. That missed our marks, but beat predicting no change between like cases. On SiO₂ on strained Si₀.₇₅Ge₀.₂₅(001): The disorder of so small a cell leaves a built-in field of about 0.5 V/nm in the film, in HSE06, which shifts its levels with depth. The alloy's order has two planes of pure Si and two of half Ge in turn, which a trend with depth will follow. The three planes beside interface 2 have no Ge."}, {"for": ["50%: a vacancy of O, with Si₀.₅Ge₀.₅"], "about": "Plane-wave PAW DFT, with waves that fade out about a cutoff of 510 eV and end at 561, the one k-point (¼, ¼, ¼) and 0.01 eV of Gaussian smearing. The meta-GGA r²SCAN and the screened hybrid HSE06 each relaxed all the atoms, at a fixed lattice. The learned potential PET-MAD proposed the forms. Each defect is in its lowest held charge, and a group such as OH is whole unless a note says otherwise. A layer's band edges are calculated apart, in the same functional on a k-mesh, and lined up by the potential at its inner atoms. They are the bulk material's, and lack a thin layer's confinement, though a monolayer's are those of the lone sheet. A crystal's have r²SCAN's shift from spin–orbit coupling, which nothing else has, and a glass's lie in the tails of its bands. Against 10 measured activation energies of H₂'s reaction with dangling bonds and of the H's loss, with zero-point terms, HSE06 was 0.35 eV off on average (16% of their size). That missed our marks, but beat predicting no change between like cases. The others' mean misses were: HISS 0.36 eV (17%), r²SCAN 0.39 eV (18%). At the Si and Ge of a channel, its barriers counted from H₂ in the gas were on average 0.33 eV too low (21%), and its energies to free an H atom 0.48 eV too high (18%). Some of the measured barriers count from H₂ dissolved in the oxide, which could move that first error by 0.1 eV (6%) either way. Those are all in Si, SiGe, SiC or SiO₂, and no other material's, passivant's or step's energy was checked. r²SCAN's anharmonic X–H stretches were on average 2.6% from 12 measured ones, some of them on free surfaces. That failed our check, as it did no better between like cases than predicting no change. Against 10 measured levels of dangling bonds at Si and SiC under SiO₂, HSE06 was 0.58 eV off on average (28% of the gap). That failed our check, as it did no better between like cases than predicting no change. On Si its +1/0 levels were on average 0.31 eV too low (28%), and its 0/−1 levels 0.13 eV too high (12%). On SiC those of a C adatom over a second-layer C, which may not be the measured centre, were 2.01 eV too high (62%). Against 46 measured levels of main-group defects in bulk crystals, placed in the middle of such stacks' channels, HSE06 gave a value for 43, and was 0.13 eV off on average (7% of the gap). That missed our marks, but beat predicting no change between like cases. Against 24 measured levels of transition metals placed likewise, HSE06 was 0.18 eV off on average (13% of the gap). That passed our check. Against 9 measured levels in insulators, which are less surely assigned, HSE06 gave a value for 7, and was 0.54 eV off on average (8% of the insulator's calculated gap), mostly too low. That missed our marks, but beat predicting no change between like cases. Against 36 measured valence offsets at insulators, HSE06 was 0.73 eV off on average (36% of their size), mostly too low. That missed our marks, but beat predicting no change between like cases. HSE06's isotropic hyperfine couplings were a median of 22% from 9 measured ones. That missed our marks, but beat predicting no change between like cases. For SiO₂ on strained Si₀.₅Ge₀.₅(001), the HSE06 barrier for electrons from Si₀.₅Ge₀.₅ into amorphous SiO₂, as a mean over its interfaces, is 0.70 eV (23%) under one laboratory's measurement. On SiO₂ on strained Si₀.₅Ge₀.₅(001): The disorder of so small a cell leaves a built-in field of about 0.5 V/nm in the film, in HSE06, which shifts its levels with depth."}], "members": [{"member": "25%: a vacancy of O, with Si₀.₇₅Ge₀.₂₅", "note": "At mid-gap HSE06 has the charge 0 when bare, and +1 with the passivant.", "HSE06": 2.6, "HISS": 2.77, "r²SCAN": 2.71}, {"member": "50%: a vacancy of O, with Si₀.₅Ge₀.₅", "note": "At mid-gap HSE06 has the charge 0 when bare, and +1 with the passivant.", "HSE06": 2.5, "HISS": 2.68, "r²SCAN": 2.62}], "agreement": {"margin": 0.05, "all methods": {"on_each_member's_sign": {"agree": 2, "disagree": 0}, "on_each_pair's_order": {"agree": 1, "disagree": 0}}, "HISS against HSE06": {"on_each_member's_sign": {"agree": 2, "disagree": 0}, "on_each_pair's_order": {"agree": 1, "disagree": 0}, "mean_difference": 0.175, "mean_absolute_difference_as_percent_of_the_mean_size": 6.9, "mean_absolute_difference_in_changes_between_members_as_percent_of_their_mean_size": 10.0}, "r²SCAN against HSE06": {"on_each_member's_sign": {"agree": 2, "disagree": 0}, "on_each_pair's_order": {"agree": 1, "disagree": 0}, "mean_difference": 0.115, "mean_absolute_difference_as_percent_of_the_mean_size": 4.5, "mean_absolute_difference_in_changes_between_members_as_percent_of_their_mean_size": 10.0}}}, {"quantity": "the energy that passivation takes up, in eV, with atoms exchanged with their elements and the Fermi level at mid-gap in the material that each member names", "methods_and_checks": [{"for": ["25%: a vacancy of O, with Si₀.₇₅Ge₀.₂₅"], "about": "Plane-wave PAW DFT, with waves that fade out about a cutoff of 510 eV and end at 561, the one k-point (¼, ¼, ¼) and 0.01 eV of Gaussian smearing. The meta-GGA r²SCAN and the screened hybrid HSE06 each relaxed all the atoms, at a fixed lattice. The learned potential PET-MAD proposed the forms. Each defect is in its lowest held charge, and a group such as OH is whole unless a note says otherwise. A layer's band edges are calculated apart, in the same functional on a k-mesh, and lined up by the potential at its inner atoms. They are the bulk material's, and lack a thin layer's confinement, though a monolayer's are those of the lone sheet. A crystal's have r²SCAN's shift from spin–orbit coupling, which nothing else has, and a glass's lie in the tails of its bands. Against 10 measured activation energies of H₂'s reaction with dangling bonds and of the H's loss, with zero-point terms, HSE06 was 0.35 eV off on average (16% of their size). That missed our marks, but beat predicting no change between like cases. The others' mean misses were: HISS 0.36 eV (17%), r²SCAN 0.39 eV (18%). At the Si and Ge of a channel, its barriers counted from H₂ in the gas were on average 0.33 eV too low (21%), and its energies to free an H atom 0.48 eV too high (18%). Some of the measured barriers count from H₂ dissolved in the oxide, which could move that first error by 0.1 eV (6%) either way. Those are all in Si, SiGe, SiC or SiO₂, and no other material's, passivant's or step's energy was checked. r²SCAN's anharmonic X–H stretches were on average 2.6% from 12 measured ones, some of them on free surfaces. That failed our check, as it did no better between like cases than predicting no change. Against 10 measured levels of dangling bonds at Si and SiC under SiO₂, HSE06 was 0.58 eV off on average (28% of the gap). That failed our check, as it did no better between like cases than predicting no change. On Si its +1/0 levels were on average 0.31 eV too low (28%), and its 0/−1 levels 0.13 eV too high (12%). On SiC those of a C adatom over a second-layer C, which may not be the measured centre, were 2.01 eV too high (62%). Against 46 measured levels of main-group defects in bulk crystals, placed in the middle of such stacks' channels, HSE06 gave a value for 43, and was 0.13 eV off on average (7% of the gap). That missed our marks, but beat predicting no change between like cases. Against 24 measured levels of transition metals placed likewise, HSE06 was 0.18 eV off on average (13% of the gap). That passed our check. Against 9 measured levels in insulators, which are less surely assigned, HSE06 gave a value for 7, and was 0.54 eV off on average (8% of the insulator's calculated gap), mostly too low. That missed our marks, but beat predicting no change between like cases. Against 36 measured valence offsets at insulators, HSE06 was 0.73 eV off on average (36% of their size), mostly too low. That missed our marks, but beat predicting no change between like cases. HSE06's isotropic hyperfine couplings were a median of 22% from 9 measured ones. That missed our marks, but beat predicting no change between like cases. On SiO₂ on strained Si₀.₇₅Ge₀.₂₅(001): The disorder of so small a cell leaves a built-in field of about 0.5 V/nm in the film, in HSE06, which shifts its levels with depth. The alloy's order has two planes of pure Si and two of half Ge in turn, which a trend with depth will follow. The three planes beside interface 2 have no Ge."}, {"for": ["50%: a vacancy of O, with Si₀.₅Ge₀.₅"], "about": "Plane-wave PAW DFT, with waves that fade out about a cutoff of 510 eV and end at 561, the one k-point (¼, ¼, ¼) and 0.01 eV of Gaussian smearing. The meta-GGA r²SCAN and the screened hybrid HSE06 each relaxed all the atoms, at a fixed lattice. The learned potential PET-MAD proposed the forms. Each defect is in its lowest held charge, and a group such as OH is whole unless a note says otherwise. A layer's band edges are calculated apart, in the same functional on a k-mesh, and lined up by the potential at its inner atoms. They are the bulk material's, and lack a thin layer's confinement, though a monolayer's are those of the lone sheet. A crystal's have r²SCAN's shift from spin–orbit coupling, which nothing else has, and a glass's lie in the tails of its bands. Against 10 measured activation energies of H₂'s reaction with dangling bonds and of the H's loss, with zero-point terms, HSE06 was 0.35 eV off on average (16% of their size). That missed our marks, but beat predicting no change between like cases. The others' mean misses were: HISS 0.36 eV (17%), r²SCAN 0.39 eV (18%). At the Si and Ge of a channel, its barriers counted from H₂ in the gas were on average 0.33 eV too low (21%), and its energies to free an H atom 0.48 eV too high (18%). Some of the measured barriers count from H₂ dissolved in the oxide, which could move that first error by 0.1 eV (6%) either way. Those are all in Si, SiGe, SiC or SiO₂, and no other material's, passivant's or step's energy was checked. r²SCAN's anharmonic X–H stretches were on average 2.6% from 12 measured ones, some of them on free surfaces. That failed our check, as it did no better between like cases than predicting no change. Against 10 measured levels of dangling bonds at Si and SiC under SiO₂, HSE06 was 0.58 eV off on average (28% of the gap). That failed our check, as it did no better between like cases than predicting no change. On Si its +1/0 levels were on average 0.31 eV too low (28%), and its 0/−1 levels 0.13 eV too high (12%). On SiC those of a C adatom over a second-layer C, which may not be the measured centre, were 2.01 eV too high (62%). Against 46 measured levels of main-group defects in bulk crystals, placed in the middle of such stacks' channels, HSE06 gave a value for 43, and was 0.13 eV off on average (7% of the gap). That missed our marks, but beat predicting no change between like cases. Against 24 measured levels of transition metals placed likewise, HSE06 was 0.18 eV off on average (13% of the gap). That passed our check. Against 9 measured levels in insulators, which are less surely assigned, HSE06 gave a value for 7, and was 0.54 eV off on average (8% of the insulator's calculated gap), mostly too low. That missed our marks, but beat predicting no change between like cases. Against 36 measured valence offsets at insulators, HSE06 was 0.73 eV off on average (36% of their size), mostly too low. That missed our marks, but beat predicting no change between like cases. HSE06's isotropic hyperfine couplings were a median of 22% from 9 measured ones. That missed our marks, but beat predicting no change between like cases. For SiO₂ on strained Si₀.₅Ge₀.₅(001), the HSE06 barrier for electrons from Si₀.₅Ge₀.₅ into amorphous SiO₂, as a mean over its interfaces, is 0.70 eV (23%) under one laboratory's measurement. On SiO₂ on strained Si₀.₅Ge₀.₅(001): The disorder of so small a cell leaves a built-in field of about 0.5 V/nm in the film, in HSE06, which shifts its levels with depth."}], "members": [{"member": "25%: a vacancy of O, with Si₀.₇₅Ge₀.₂₅", "note": "At mid-gap HSE06 has the charge 0 when bare, and +1 with the passivant.", "HSE06": -1.29, "HISS": -1.57, "r²SCAN": -1.42}, {"member": "50%: a vacancy of O, with Si₀.₅Ge₀.₅", "note": "At mid-gap HSE06 has the charge 0 when bare, and +1 with the passivant.", "HSE06": -1.2, "HISS": -1.47, "r²SCAN": -1.33}], "agreement": {"margin": 0.05, "all methods": {"on_each_member's_sign": {"agree": 2, "disagree": 0}, "on_each_pair's_order": {"agree": 1, "disagree": 0}}, "HISS against HSE06": {"on_each_member's_sign": {"agree": 2, "disagree": 0}, "on_each_pair's_order": {"agree": 1, "disagree": 0}, "mean_difference": -0.275, "mean_absolute_difference_as_percent_of_the_mean_size": 22.1, "mean_absolute_difference_in_changes_between_members_as_percent_of_their_mean_size": 11.1}, "r²SCAN against HSE06": {"on_each_member's_sign": {"agree": 2, "disagree": 0}, "on_each_pair's_order": {"agree": 1, "disagree": 0}, "mean_difference": -0.13, "mean_absolute_difference_as_percent_of_the_mean_size": 10.4, "mean_absolute_difference_in_changes_between_members_as_percent_of_their_mean_size": 0.0}}}, {"quantity": "the level +1/0 with the passivant, in eV over the valence edge of the material that each member names", "methods_and_checks": [{"for": ["25%: a vacancy of O, with Si₀.₇₅Ge₀.₂₅"], "about": "Plane-wave PAW DFT, with waves that fade out about a cutoff of 510 eV and end at 561, the one k-point (¼, ¼, ¼) and 0.01 eV of Gaussian smearing. The meta-GGA r²SCAN and the screened hybrid HSE06 each relaxed all the atoms, at a fixed lattice. The learned potential PET-MAD proposed the forms. Each defect is in its lowest held charge, and a group such as OH is whole unless a note says otherwise. A layer's band edges are calculated apart, in the same functional on a k-mesh, and lined up by the potential at its inner atoms. They are the bulk material's, and lack a thin layer's confinement, though a monolayer's are those of the lone sheet. A crystal's have r²SCAN's shift from spin–orbit coupling, which nothing else has, and a glass's lie in the tails of its bands. Against 10 measured activation energies of H₂'s reaction with dangling bonds and of the H's loss, with zero-point terms, HSE06 was 0.35 eV off on average (16% of their size). That missed our marks, but beat predicting no change between like cases. The others' mean misses were: HISS 0.36 eV (17%), r²SCAN 0.39 eV (18%). At the Si and Ge of a channel, its barriers counted from H₂ in the gas were on average 0.33 eV too low (21%), and its energies to free an H atom 0.48 eV too high (18%). Some of the measured barriers count from H₂ dissolved in the oxide, which could move that first error by 0.1 eV (6%) either way. Those are all in Si, SiGe, SiC or SiO₂, and no other material's, passivant's or step's energy was checked. r²SCAN's anharmonic X–H stretches were on average 2.6% from 12 measured ones, some of them on free surfaces. That failed our check, as it did no better between like cases than predicting no change. Against 10 measured levels of dangling bonds at Si and SiC under SiO₂, HSE06 was 0.58 eV off on average (28% of the gap). That failed our check, as it did no better between like cases than predicting no change. On Si its +1/0 levels were on average 0.31 eV too low (28%), and its 0/−1 levels 0.13 eV too high (12%). On SiC those of a C adatom over a second-layer C, which may not be the measured centre, were 2.01 eV too high (62%). Against 46 measured levels of main-group defects in bulk crystals, placed in the middle of such stacks' channels, HSE06 gave a value for 43, and was 0.13 eV off on average (7% of the gap). That missed our marks, but beat predicting no change between like cases. Against 24 measured levels of transition metals placed likewise, HSE06 was 0.18 eV off on average (13% of the gap). That passed our check. Against 9 measured levels in insulators, which are less surely assigned, HSE06 gave a value for 7, and was 0.54 eV off on average (8% of the insulator's calculated gap), mostly too low. That missed our marks, but beat predicting no change between like cases. Against 36 measured valence offsets at insulators, HSE06 was 0.73 eV off on average (36% of their size), mostly too low. That missed our marks, but beat predicting no change between like cases. HSE06's isotropic hyperfine couplings were a median of 22% from 9 measured ones. That missed our marks, but beat predicting no change between like cases. On SiO₂ on strained Si₀.₇₅Ge₀.₂₅(001): The disorder of so small a cell leaves a built-in field of about 0.5 V/nm in the film, in HSE06, which shifts its levels with depth. The alloy's order has two planes of pure Si and two of half Ge in turn, which a trend with depth will follow. The three planes beside interface 2 have no Ge."}, {"for": ["50%: a vacancy of O, with Si₀.₅Ge₀.₅"], "about": "Plane-wave PAW DFT, with waves that fade out about a cutoff of 510 eV and end at 561, the one k-point (¼, ¼, ¼) and 0.01 eV of Gaussian smearing. The meta-GGA r²SCAN and the screened hybrid HSE06 each relaxed all the atoms, at a fixed lattice. The learned potential PET-MAD proposed the forms. Each defect is in its lowest held charge, and a group such as OH is whole unless a note says otherwise. A layer's band edges are calculated apart, in the same functional on a k-mesh, and lined up by the potential at its inner atoms. They are the bulk material's, and lack a thin layer's confinement, though a monolayer's are those of the lone sheet. A crystal's have r²SCAN's shift from spin–orbit coupling, which nothing else has, and a glass's lie in the tails of its bands. Against 10 measured activation energies of H₂'s reaction with dangling bonds and of the H's loss, with zero-point terms, HSE06 was 0.35 eV off on average (16% of their size). That missed our marks, but beat predicting no change between like cases. The others' mean misses were: HISS 0.36 eV (17%), r²SCAN 0.39 eV (18%). At the Si and Ge of a channel, its barriers counted from H₂ in the gas were on average 0.33 eV too low (21%), and its energies to free an H atom 0.48 eV too high (18%). Some of the measured barriers count from H₂ dissolved in the oxide, which could move that first error by 0.1 eV (6%) either way. Those are all in Si, SiGe, SiC or SiO₂, and no other material's, passivant's or step's energy was checked. r²SCAN's anharmonic X–H stretches were on average 2.6% from 12 measured ones, some of them on free surfaces. That failed our check, as it did no better between like cases than predicting no change. Against 10 measured levels of dangling bonds at Si and SiC under SiO₂, HSE06 was 0.58 eV off on average (28% of the gap). That failed our check, as it did no better between like cases than predicting no change. On Si its +1/0 levels were on average 0.31 eV too low (28%), and its 0/−1 levels 0.13 eV too high (12%). On SiC those of a C adatom over a second-layer C, which may not be the measured centre, were 2.01 eV too high (62%). Against 46 measured levels of main-group defects in bulk crystals, placed in the middle of such stacks' channels, HSE06 gave a value for 43, and was 0.13 eV off on average (7% of the gap). That missed our marks, but beat predicting no change between like cases. Against 24 measured levels of transition metals placed likewise, HSE06 was 0.18 eV off on average (13% of the gap). That passed our check. Against 9 measured levels in insulators, which are less surely assigned, HSE06 gave a value for 7, and was 0.54 eV off on average (8% of the insulator's calculated gap), mostly too low. That missed our marks, but beat predicting no change between like cases. Against 36 measured valence offsets at insulators, HSE06 was 0.73 eV off on average (36% of their size), mostly too low. That missed our marks, but beat predicting no change between like cases. HSE06's isotropic hyperfine couplings were a median of 22% from 9 measured ones. That missed our marks, but beat predicting no change between like cases. For SiO₂ on strained Si₀.₅Ge₀.₅(001), the HSE06 barrier for electrons from Si₀.₅Ge₀.₅ into amorphous SiO₂, as a mean over its interfaces, is 0.70 eV (23%) under one laboratory's measurement. On SiO₂ on strained Si₀.₅Ge₀.₅(001): The disorder of so small a cell leaves a built-in field of about 0.5 V/nm in the film, in HSE06, which shifts its levels with depth."}], "members": [{"member": "25%: a vacancy of O, with Si₀.₇₅Ge₀.₂₅", "note": "In HSE06 these two charges are never the lowest together.", "HSE06": 0.94, "HISS": 1.13, "TASK": 0.65, "r²SCAN": 0.61}, {"member": "50%: a vacancy of O, with Si₀.₅Ge₀.₅", "note": "In HSE06 these two charges are never the lowest together.", "HSE06": 0.7, "HISS": 0.91, "TASK": 0.47, "r²SCAN": 0.4}], "agreement": {"margin": 0.05, "HISS against HSE06": {"on_each_member's_sign": {"agree": 2, "disagree": 0}, "on_each_pair's_order": {"agree": 1, "disagree": 0}, "mean_difference": 0.2, "mean_absolute_difference_as_percent_of_the_mean_size": 24.4, "mean_absolute_difference_in_changes_between_members_as_percent_of_their_mean_size": 8.3}, "TASK against HSE06": {"on_each_member's_sign": {"agree": 2, "disagree": 0}, "on_each_pair's_order": {"agree": 1, "disagree": 0}, "mean_difference": -0.26, "mean_absolute_difference_as_percent_of_the_mean_size": 31.7, "mean_absolute_difference_in_changes_between_members_as_percent_of_their_mean_size": 25.0}, "r²SCAN against HSE06": {"on_each_member's_sign": {"agree": 2, "disagree": 0}, "on_each_pair's_order": {"agree": 1, "disagree": 0}, "mean_difference": -0.315, "mean_absolute_difference_as_percent_of_the_mean_size": 38.4, "mean_absolute_difference_in_changes_between_members_as_percent_of_their_mean_size": 12.5}}}, {"quantity": "the level +1/−1 with the passivant, in eV over the valence edge of the material that each member names", "methods_and_checks": [{"for": ["25%: a vacancy of O, with Si₀.₇₅Ge₀.₂₅"], "about": "Plane-wave PAW DFT, with waves that fade out about a cutoff of 510 eV and end at 561, the one k-point (¼, ¼, ¼) and 0.01 eV of Gaussian smearing. The meta-GGA r²SCAN and the screened hybrid HSE06 each relaxed all the atoms, at a fixed lattice. The learned potential PET-MAD proposed the forms. Each defect is in its lowest held charge, and a group such as OH is whole unless a note says otherwise. A layer's band edges are calculated apart, in the same functional on a k-mesh, and lined up by the potential at its inner atoms. They are the bulk material's, and lack a thin layer's confinement, though a monolayer's are those of the lone sheet. A crystal's have r²SCAN's shift from spin–orbit coupling, which nothing else has, and a glass's lie in the tails of its bands. Against 10 measured activation energies of H₂'s reaction with dangling bonds and of the H's loss, with zero-point terms, HSE06 was 0.35 eV off on average (16% of their size). That missed our marks, but beat predicting no change between like cases. The others' mean misses were: HISS 0.36 eV (17%), r²SCAN 0.39 eV (18%). At the Si and Ge of a channel, its barriers counted from H₂ in the gas were on average 0.33 eV too low (21%), and its energies to free an H atom 0.48 eV too high (18%). Some of the measured barriers count from H₂ dissolved in the oxide, which could move that first error by 0.1 eV (6%) either way. Those are all in Si, SiGe, SiC or SiO₂, and no other material's, passivant's or step's energy was checked. r²SCAN's anharmonic X–H stretches were on average 2.6% from 12 measured ones, some of them on free surfaces. That failed our check, as it did no better between like cases than predicting no change. Against 10 measured levels of dangling bonds at Si and SiC under SiO₂, HSE06 was 0.58 eV off on average (28% of the gap). That failed our check, as it did no better between like cases than predicting no change. On Si its +1/0 levels were on average 0.31 eV too low (28%), and its 0/−1 levels 0.13 eV too high (12%). On SiC those of a C adatom over a second-layer C, which may not be the measured centre, were 2.01 eV too high (62%). Against 46 measured levels of main-group defects in bulk crystals, placed in the middle of such stacks' channels, HSE06 gave a value for 43, and was 0.13 eV off on average (7% of the gap). That missed our marks, but beat predicting no change between like cases. Against 24 measured levels of transition metals placed likewise, HSE06 was 0.18 eV off on average (13% of the gap). That passed our check. Against 9 measured levels in insulators, which are less surely assigned, HSE06 gave a value for 7, and was 0.54 eV off on average (8% of the insulator's calculated gap), mostly too low. That missed our marks, but beat predicting no change between like cases. Against 36 measured valence offsets at insulators, HSE06 was 0.73 eV off on average (36% of their size), mostly too low. That missed our marks, but beat predicting no change between like cases. HSE06's isotropic hyperfine couplings were a median of 22% from 9 measured ones. That missed our marks, but beat predicting no change between like cases. On SiO₂ on strained Si₀.₇₅Ge₀.₂₅(001): The disorder of so small a cell leaves a built-in field of about 0.5 V/nm in the film, in HSE06, which shifts its levels with depth. The alloy's order has two planes of pure Si and two of half Ge in turn, which a trend with depth will follow. The three planes beside interface 2 have no Ge."}, {"for": ["50%: a vacancy of O, with Si₀.₅Ge₀.₅"], "about": "Plane-wave PAW DFT, with waves that fade out about a cutoff of 510 eV and end at 561, the one k-point (¼, ¼, ¼) and 0.01 eV of Gaussian smearing. The meta-GGA r²SCAN and the screened hybrid HSE06 each relaxed all the atoms, at a fixed lattice. The learned potential PET-MAD proposed the forms. Each defect is in its lowest held charge, and a group such as OH is whole unless a note says otherwise. A layer's band edges are calculated apart, in the same functional on a k-mesh, and lined up by the potential at its inner atoms. They are the bulk material's, and lack a thin layer's confinement, though a monolayer's are those of the lone sheet. A crystal's have r²SCAN's shift from spin–orbit coupling, which nothing else has, and a glass's lie in the tails of its bands. Against 10 measured activation energies of H₂'s reaction with dangling bonds and of the H's loss, with zero-point terms, HSE06 was 0.35 eV off on average (16% of their size). That missed our marks, but beat predicting no change between like cases. The others' mean misses were: HISS 0.36 eV (17%), r²SCAN 0.39 eV (18%). At the Si and Ge of a channel, its barriers counted from H₂ in the gas were on average 0.33 eV too low (21%), and its energies to free an H atom 0.48 eV too high (18%). Some of the measured barriers count from H₂ dissolved in the oxide, which could move that first error by 0.1 eV (6%) either way. Those are all in Si, SiGe, SiC or SiO₂, and no other material's, passivant's or step's energy was checked. r²SCAN's anharmonic X–H stretches were on average 2.6% from 12 measured ones, some of them on free surfaces. That failed our check, as it did no better between like cases than predicting no change. Against 10 measured levels of dangling bonds at Si and SiC under SiO₂, HSE06 was 0.58 eV off on average (28% of the gap). That failed our check, as it did no better between like cases than predicting no change. On Si its +1/0 levels were on average 0.31 eV too low (28%), and its 0/−1 levels 0.13 eV too high (12%). On SiC those of a C adatom over a second-layer C, which may not be the measured centre, were 2.01 eV too high (62%). Against 46 measured levels of main-group defects in bulk crystals, placed in the middle of such stacks' channels, HSE06 gave a value for 43, and was 0.13 eV off on average (7% of the gap). That missed our marks, but beat predicting no change between like cases. Against 24 measured levels of transition metals placed likewise, HSE06 was 0.18 eV off on average (13% of the gap). That passed our check. Against 9 measured levels in insulators, which are less surely assigned, HSE06 gave a value for 7, and was 0.54 eV off on average (8% of the insulator's calculated gap), mostly too low. That missed our marks, but beat predicting no change between like cases. Against 36 measured valence offsets at insulators, HSE06 was 0.73 eV off on average (36% of their size), mostly too low. That missed our marks, but beat predicting no change between like cases. HSE06's isotropic hyperfine couplings were a median of 22% from 9 measured ones. That missed our marks, but beat predicting no change between like cases. For SiO₂ on strained Si₀.₅Ge₀.₅(001), the HSE06 barrier for electrons from Si₀.₅Ge₀.₅ into amorphous SiO₂, as a mean over its interfaces, is 0.70 eV (23%) under one laboratory's measurement. On SiO₂ on strained Si₀.₅Ge₀.₅(001): The disorder of so small a cell leaves a built-in field of about 0.5 V/nm in the film, in HSE06, which shifts its levels with depth."}], "members": [{"member": "25%: a vacancy of O, with Si₀.₇₅Ge₀.₂₅", "HSE06": 0.86, "HISS": 1.14, "TASK": 0.47, "r²SCAN": 0.56}, {"member": "50%: a vacancy of O, with Si₀.₅Ge₀.₅", "HSE06": 0.59, "HISS": 0.88, "TASK": 0.41, "r²SCAN": 0.36}], "agreement": {"margin": 0.05, "HISS against HSE06": {"on_each_member's_sign": {"agree": 2, "disagree": 0}, "on_each_pair's_order": {"agree": 1, "disagree": 0}, "mean_difference": 0.285, "mean_absolute_difference_as_percent_of_the_mean_size": 39.3, "mean_absolute_difference_in_changes_between_members_as_percent_of_their_mean_size": 3.7}, "TASK against HSE06": {"on_each_member's_sign": {"agree": 2, "disagree": 0}, "on_each_pair's_order": {"agree": 1, "disagree": 0}, "mean_difference": -0.285, "mean_absolute_difference_as_percent_of_the_mean_size": 39.3, "mean_absolute_difference_in_changes_between_members_as_percent_of_their_mean_size": 77.8}, "r²SCAN against HSE06": {"on_each_member's_sign": {"agree": 2, "disagree": 0}, "on_each_pair's_order": {"agree": 1, "disagree": 0}, "mean_difference": -0.265, "mean_absolute_difference_as_percent_of_the_mean_size": 36.6, "mean_absolute_difference_in_changes_between_members_as_percent_of_their_mean_size": 25.9}}}, {"quantity": "the level 0/−1 with the passivant, in eV over the valence edge of the material that each member names", "methods_and_checks": [{"for": ["25%: a vacancy of O, with Si₀.₇₅Ge₀.₂₅"], "about": "Plane-wave PAW DFT, with waves that fade out about a cutoff of 510 eV and end at 561, the one k-point (¼, ¼, ¼) and 0.01 eV of Gaussian smearing. The meta-GGA r²SCAN and the screened hybrid HSE06 each relaxed all the atoms, at a fixed lattice. The learned potential PET-MAD proposed the forms. Each defect is in its lowest held charge, and a group such as OH is whole unless a note says otherwise. A layer's band edges are calculated apart, in the same functional on a k-mesh, and lined up by the potential at its inner atoms. They are the bulk material's, and lack a thin layer's confinement, though a monolayer's are those of the lone sheet. A crystal's have r²SCAN's shift from spin–orbit coupling, which nothing else has, and a glass's lie in the tails of its bands. Against 10 measured activation energies of H₂'s reaction with dangling bonds and of the H's loss, with zero-point terms, HSE06 was 0.35 eV off on average (16% of their size). That missed our marks, but beat predicting no change between like cases. The others' mean misses were: HISS 0.36 eV (17%), r²SCAN 0.39 eV (18%). At the Si and Ge of a channel, its barriers counted from H₂ in the gas were on average 0.33 eV too low (21%), and its energies to free an H atom 0.48 eV too high (18%). Some of the measured barriers count from H₂ dissolved in the oxide, which could move that first error by 0.1 eV (6%) either way. Those are all in Si, SiGe, SiC or SiO₂, and no other material's, passivant's or step's energy was checked. r²SCAN's anharmonic X–H stretches were on average 2.6% from 12 measured ones, some of them on free surfaces. That failed our check, as it did no better between like cases than predicting no change. Against 10 measured levels of dangling bonds at Si and SiC under SiO₂, HSE06 was 0.58 eV off on average (28% of the gap). That failed our check, as it did no better between like cases than predicting no change. On Si its +1/0 levels were on average 0.31 eV too low (28%), and its 0/−1 levels 0.13 eV too high (12%). On SiC those of a C adatom over a second-layer C, which may not be the measured centre, were 2.01 eV too high (62%). Against 46 measured levels of main-group defects in bulk crystals, placed in the middle of such stacks' channels, HSE06 gave a value for 43, and was 0.13 eV off on average (7% of the gap). That missed our marks, but beat predicting no change between like cases. Against 24 measured levels of transition metals placed likewise, HSE06 was 0.18 eV off on average (13% of the gap). That passed our check. Against 9 measured levels in insulators, which are less surely assigned, HSE06 gave a value for 7, and was 0.54 eV off on average (8% of the insulator's calculated gap), mostly too low. That missed our marks, but beat predicting no change between like cases. Against 36 measured valence offsets at insulators, HSE06 was 0.73 eV off on average (36% of their size), mostly too low. That missed our marks, but beat predicting no change between like cases. HSE06's isotropic hyperfine couplings were a median of 22% from 9 measured ones. That missed our marks, but beat predicting no change between like cases. On SiO₂ on strained Si₀.₇₅Ge₀.₂₅(001): The disorder of so small a cell leaves a built-in field of about 0.5 V/nm in the film, in HSE06, which shifts its levels with depth. The alloy's order has two planes of pure Si and two of half Ge in turn, which a trend with depth will follow. The three planes beside interface 2 have no Ge."}, {"for": ["50%: a vacancy of O, with Si₀.₅Ge₀.₅"], "about": "Plane-wave PAW DFT, with waves that fade out about a cutoff of 510 eV and end at 561, the one k-point (¼, ¼, ¼) and 0.01 eV of Gaussian smearing. The meta-GGA r²SCAN and the screened hybrid HSE06 each relaxed all the atoms, at a fixed lattice. The learned potential PET-MAD proposed the forms. Each defect is in its lowest held charge, and a group such as OH is whole unless a note says otherwise. A layer's band edges are calculated apart, in the same functional on a k-mesh, and lined up by the potential at its inner atoms. They are the bulk material's, and lack a thin layer's confinement, though a monolayer's are those of the lone sheet. A crystal's have r²SCAN's shift from spin–orbit coupling, which nothing else has, and a glass's lie in the tails of its bands. Against 10 measured activation energies of H₂'s reaction with dangling bonds and of the H's loss, with zero-point terms, HSE06 was 0.35 eV off on average (16% of their size). That missed our marks, but beat predicting no change between like cases. The others' mean misses were: HISS 0.36 eV (17%), r²SCAN 0.39 eV (18%). At the Si and Ge of a channel, its barriers counted from H₂ in the gas were on average 0.33 eV too low (21%), and its energies to free an H atom 0.48 eV too high (18%). Some of the measured barriers count from H₂ dissolved in the oxide, which could move that first error by 0.1 eV (6%) either way. Those are all in Si, SiGe, SiC or SiO₂, and no other material's, passivant's or step's energy was checked. r²SCAN's anharmonic X–H stretches were on average 2.6% from 12 measured ones, some of them on free surfaces. That failed our check, as it did no better between like cases than predicting no change. Against 10 measured levels of dangling bonds at Si and SiC under SiO₂, HSE06 was 0.58 eV off on average (28% of the gap). That failed our check, as it did no better between like cases than predicting no change. On Si its +1/0 levels were on average 0.31 eV too low (28%), and its 0/−1 levels 0.13 eV too high (12%). On SiC those of a C adatom over a second-layer C, which may not be the measured centre, were 2.01 eV too high (62%). Against 46 measured levels of main-group defects in bulk crystals, placed in the middle of such stacks' channels, HSE06 gave a value for 43, and was 0.13 eV off on average (7% of the gap). That missed our marks, but beat predicting no change between like cases. Against 24 measured levels of transition metals placed likewise, HSE06 was 0.18 eV off on average (13% of the gap). That passed our check. Against 9 measured levels in insulators, which are less surely assigned, HSE06 gave a value for 7, and was 0.54 eV off on average (8% of the insulator's calculated gap), mostly too low. That missed our marks, but beat predicting no change between like cases. Against 36 measured valence offsets at insulators, HSE06 was 0.73 eV off on average (36% of their size), mostly too low. That missed our marks, but beat predicting no change between like cases. HSE06's isotropic hyperfine couplings were a median of 22% from 9 measured ones. That missed our marks, but beat predicting no change between like cases. For SiO₂ on strained Si₀.₅Ge₀.₅(001), the HSE06 barrier for electrons from Si₀.₅Ge₀.₅ into amorphous SiO₂, as a mean over its interfaces, is 0.70 eV (23%) under one laboratory's measurement. On SiO₂ on strained Si₀.₅Ge₀.₅(001): The disorder of so small a cell leaves a built-in field of about 0.5 V/nm in the film, in HSE06, which shifts its levels with depth."}], "members": [{"member": "25%: a vacancy of O, with Si₀.₇₅Ge₀.₂₅", "note": "In HSE06 these two charges are never the lowest together.", "HSE06": 0.78, "HISS": 1.15, "TASK": 0.29, "r²SCAN": 0.51}, {"member": "50%: a vacancy of O, with Si₀.₅Ge₀.₅", "note": "In HSE06 these two charges are never the lowest together.", "HSE06": 0.48, "HISS": 0.84, "TASK": 0.35, "r²SCAN": 0.32}], "agreement": {"margin": 0.05, "HISS against HSE06": {"on_each_member's_sign": {"agree": 2, "disagree": 0}, "on_each_pair's_order": {"agree": 1, "disagree": 0}, "mean_difference": 0.365, "mean_absolute_difference_as_percent_of_the_mean_size": 57.9, "mean_absolute_difference_in_changes_between_members_as_percent_of_their_mean_size": 3.3}, "TASK against HSE06": {"on_each_member's_sign": {"agree": 2, "disagree": 0}, "on_each_pair's_order": {"agree": 0, "disagree": 1}, "mean_difference": -0.31, "mean_absolute_difference_as_percent_of_the_mean_size": 49.2, "mean_absolute_difference_in_changes_between_members_as_percent_of_their_mean_size": 120.0}, "r²SCAN against HSE06": {"on_each_member's_sign": {"agree": 2, "disagree": 0}, "on_each_pair's_order": {"agree": 1, "disagree": 0}, "mean_difference": -0.215, "mean_absolute_difference_as_percent_of_the_mean_size": 34.1, "mean_absolute_difference_in_changes_between_members_as_percent_of_their_mean_size": 36.7}}}]}